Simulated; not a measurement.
{"series": "Capture at the levels of Mn_Ga–N_i in wurtzite GaN", "what_changes": "the charge", "about": "These values are gathered from the members' own records, and the series may have further members that aren't given here. A pair of members is compared in the methods that have both. The methods disagree on it if two put it in opposite orders, each by more than any stated margin, and it's otherwise too close to tell if one is within that margin. Signs are counted likewise. A percentage is null where the mean size is within the margin. Agreement between methods doesn't show that they're right.", "quantities": [{"quantity": "the level above the valence band, in eV", "methods_and_checks": ["DFT, in supercells of 120 to 224 sites, with the screened hybrid HSE06, r²SCAN with 1/ε∞ of exact exchange (DD-r²SCAN), the middle-range hybrid HISS and plain r²SCAN. Each has its own band edges and its own curves, along the line between the two charges' minima. A small v is a vacancy. HSE06's levels passed their lab check, missing 55 measured ones, mostly in Si, Ge and GaN, by 0.13 eV on average (10% of the gap), while HISS's and r²SCAN's failed it. HSE06's differences within a host missed by 0.14 eV, nearly their own mean size, its only three in oxides were about 0.4 eV too shallow, and no gate oxide or silicon nitride was checked."], "members": [{"member": "(+1/0)", "note": "Its own record has further notes.", "HSE06": 1.03, "DD-r²SCAN": 1.18, "HISS": 1.06, "r²SCAN": 0.91}, {"member": "(0/-1)", "note": "Its own record has further notes.", "HSE06": 2.36, "DD-r²SCAN": 2.61, "HISS": 2.75, "r²SCAN": 1.87}], "agreement": {"margin": 0.03, "all methods": {"on_each_member's_sign": {"agree": 2, "disagree": 0}, "on_each_pair's_order": {"disagree": 0}}, "DD-r²SCAN against HSE06": {"on_each_member's_sign": {"agree": 2, "disagree": 0}, "on_each_pair's_order": {"disagree": 0}, "mean_difference": 0.2, "mean_absolute_difference_as_percent_of_the_mean_size": 11.8, "mean_absolute_difference_in_changes_between_members_as_percent_of_their_mean_size": 7.5}, "HISS against HSE06": {"on_each_member's_sign": {"agree": 2, "disagree": 0}, "on_each_pair's_order": {"disagree": 0}, "mean_difference": 0.21, "mean_absolute_difference_as_percent_of_the_mean_size": 12.4, "mean_absolute_difference_in_changes_between_members_as_percent_of_their_mean_size": 27.1}, "r²SCAN against HSE06": {"on_each_member's_sign": {"agree": 2, "disagree": 0}, "on_each_pair's_order": {"disagree": 0}, "mean_difference": -0.305, "mean_absolute_difference_as_percent_of_the_mean_size": 18.0, "mean_absolute_difference_in_changes_between_members_as_percent_of_their_mean_size": 27.8}}}, {"quantity": "the mean of the two charges' relaxation energies, in eV", "methods_and_checks": ["DFT, in supercells of 120 to 224 sites, with the screened hybrid HSE06, r²SCAN with 1/ε∞ of exact exchange (DD-r²SCAN), the middle-range hybrid HISS and plain r²SCAN. Each has its own band edges and its own curves, along the line between the two charges' minima. A small v is a vacancy. These missed their lab check: 20 in HSE06, mostly in GaN, were too large by 0.17 eV on average (53% of their mean), as an offset and not a factor, though changes within a host were good to 28%."], "members": [{"member": "(+1/0)", "note": "Its own record has further notes.", "HSE06": 0.62, "DD-r²SCAN": 0.62, "HISS": 0.66, "r²SCAN": 0.55}, {"member": "(0/-1)", "note": "Its own record has further notes.", "HSE06": 0.99, "DD-r²SCAN": 1.03, "HISS": 1.07, "r²SCAN": 0.84}], "agreement": {"margin": 0.03, "all methods": {"on_each_member's_sign": {"agree": 2, "disagree": 0}, "on_each_pair's_order": {"disagree": 0}}, "DD-r²SCAN against HSE06": {"on_each_member's_sign": {"agree": 2, "disagree": 0}, "on_each_pair's_order": {"disagree": 0}, "mean_difference": 0.02, "mean_absolute_difference_as_percent_of_the_mean_size": 2.5, "mean_absolute_difference_in_changes_between_members_as_percent_of_their_mean_size": 10.8}, "HISS against HSE06": {"on_each_member's_sign": {"agree": 2, "disagree": 0}, "on_each_pair's_order": {"disagree": 0}, "mean_difference": 0.06, "mean_absolute_difference_as_percent_of_the_mean_size": 7.5, "mean_absolute_difference_in_changes_between_members_as_percent_of_their_mean_size": 10.8}, "r²SCAN against HSE06": {"on_each_member's_sign": {"agree": 2, "disagree": 0}, "on_each_pair's_order": {"disagree": 0}, "mean_difference": -0.11, "mean_absolute_difference_as_percent_of_the_mean_size": 13.7, "mean_absolute_difference_in_changes_between_members_as_percent_of_their_mean_size": 21.6}}}, {"quantity": "the classical barrier to capturing an electron, in eV, where the level is in the gap and the curves give one under 2.5", "methods_and_checks": ["DFT, in supercells of 120 to 224 sites, with the screened hybrid HSE06, r²SCAN with 1/ε∞ of exact exchange (DD-r²SCAN), the middle-range hybrid HISS and plain r²SCAN. Each has its own band edges and its own curves, along the line between the two charges' minima. A small v is a vacancy. These missed their lab check: half of 16 in HSE06 were 0.12 to 2.3 eV where the measured activation energy is under 0.09, so a high one doesn't show that the real capture is slow."], "members": [{"member": "(+1/0)", "note": "Its own record has further notes. r²SCAN's rests on an extended curve."}, {"member": "(0/-1)", "note": "Its own record has further notes.", "HSE06": 0.0, "DD-r²SCAN": 0.06, "r²SCAN": 0.08}]}, {"quantity": "the classical barrier to capturing a hole, in eV, where the level is in the gap and the curves give one under 2.5", "methods_and_checks": ["DFT, in supercells of 120 to 224 sites, with the screened hybrid HSE06, r²SCAN with 1/ε∞ of exact exchange (DD-r²SCAN), the middle-range hybrid HISS and plain r²SCAN. Each has its own band edges and its own curves, along the line between the two charges' minima. A small v is a vacancy. These missed their lab check: half of 16 in HSE06 were 0.12 to 2.3 eV where the measured activation energy is under 0.09, so a high one doesn't show that the real capture is slow."], "members": [{"member": "(+1/0)", "note": "Its own record has further notes.", "r²SCAN": 0.09}, {"member": "(0/-1)", "note": "Its own record has further notes. HSE06's and r²SCAN's rest on an extended curve."}]}]}